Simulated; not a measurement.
{"formula": "Er2SiO5", "space_group": "P2_1/c", "property": "phonon spectrum", "method": {"name": "harmonic phonons by finite displacements in r²SCAN", "program": "Our DFT code for the forces and phonopy 4.13 for the interpolation, with our own scripts for the force constants and sums", "known_error": "In our tests of r²SCAN on insulators without moments, the highest optical frequency at Γ, without any longitudinal shift, was typically 1.3% from the measured one (91 crystals) and the entropy at 298 K 1.2% (62), with nine in ten within about 6 and 4%, but one soft polar mode was 30% too low."}, "notes": ["The force constants are from frozen waves at 8 distinct wavevectors, on a superlattice that is at least 13 Å across.", "The LO–TO splitting is from Born charges and ε∞ found by perturbation theory in our DFT code with r²SCAN.", "The optical frequencies at Γ are without the shift of the longitudinal modes.", "The sums over the modes are given whether or not the crystal survives to each temperature, and leave out anharmonicity and thermal expansion.", "The sums also lack the part of the 4f electrons that are held in the core.", "An instability between the calculated wavevectors could be missed, as could a weak one to a uniform strain.", "The Debye temperature is that of a Debye spectrum with the same mean frequency, and can lie far from the usual one, which rests on the sound waves.", "The dispersion's lines are in the reciprocal axes of the conventional cell, and run from Γ up to the wave that doubles the primitive cell. A point with * is interpolated, which is least sure for the lowest branches, and can make a real mode imaginary. At ζ = 0 the longitudinal modes have their shift for that direction. Only the lowest and the highest modes are listed, and … stands for the rest.", "Wavevectors q are in the reciprocal axes of the conventional cell.", "Our tests of these vibrations against measurement had no crystal with a partly filled 4f shell in the core.", "The remaining notes are on the crystal's structure and ground state.", "A real form can lie above another if it is made at high pressure or temperature. DFT can also misrank two forms, as r²SCAN puts rutile above anatase, and hcp Co above bcc.", "Er is calculated as trivalent, with its 4f electrons held in the core, so their moment and levels are left out. Its PAW file is pslibrary's, regenerated with an added f projector that was set by agreement with VASP.", "The gap in r²SCAN is usually too narrow, but the 4f levels that are left out, above all Pr's and Tb's, can really lie inside a wide gap, and make the real one narrower still."], "structure": {"cell": {"a": 8.989, "b": 6.757, "c": 6.625, "beta": 105.17}, "sites": [["Er", "4e", 0.0292, 0.1242, 0.2318], ["Er", "4e", 0.371, 0.1389, 0.0495], ["Si", "4e", 0.2992, 0.5905, 0.0224], ["O", "4e", 0.1131, 0.1187, 0.9365], ["O", "4e", 0.114, 0.6371, 0.9894], ["O", "4e", 0.2905, 0.0704, 0.3314], ["O", "4e", 0.3734, 0.0536, 0.7189], ["O", "4e", 0.3953, 0.7124, 0.5151]], "relaxed_in": "r²SCAN", "starting_structure": "a measured one from the Crystallography Open Database"}, "values": {"has_imaginary_modes": false, "highest_frequency_cm-1": 1080, "optical_frequencies_at_gamma_cm-1": [71, 73, 88, 89, 92, 96, 100, 100, 104, 112, 116, 118, 128, 134, 137, 137, 143, 160, 166, 182, 183, 194, 195, 195, 199, 202, 217, 220, 223, 232, 241, 249, 256, 260, 260, 269, 270, 279, 290, 294, 296, 305, 308, 310, 332, 352, 356, 372, 375, 385, 388, 393, 397, 416, 428, 441, 444, 451, 467, 470, 472, 476, 480, 495, 497, 500, 512, 522, 533, 543, 558, 563, 563, 574, 581, 584, 602, 832, 839, 845, 852, 871, 878, 884, 884, 925, 933, 937, 965, 1004, 1017, 1036, 1048], "highest_longitudinal_frequency_at_gamma_cm-1": 1074, "frequencies_at_zone_boundary_cm-1": {"q = (1/2, 0, 0)": [30, 36, 68, 68, 73, 86, 90, 92, 95, 96, 105, 106, 113, 116, 116, 124, 131, 134, 144, 148, 157, 163, 175, 185, 188, 199, 202, 202, 202, 209, 213, 226, 239, 242, 259, 260, 260, 262, 272, 279, 285, 291, 293, 298, 305, 310, 322, 329, 347, 363, 364, 375, 396, 397, 404, 412, 420, 423, 438, 451, 454, 457, 465, 472, 478, 478, 493, 505, 522, 529, 530, 537, 548, 554, 570, 575, 578, 581, 587, 598, 840, 844, 845, 849, 877, 878, 884, 888, 922, 939, 968, 978, 1005, 1019, 1047, 1049], "q = (1/2, 1/2, 0)": [56, 56, 73, 73, 89, 89, 96, 96, 106, 106, 113, 113, 127, 127, 133, 133, 137, 137, 143, 143, 158, 158, 172, 172, 187, 187, 196, 196, 217, 217, 223, 223, 237, 237, 245, 245, 263, 263, 281, 281, 284, 284, 299, 299, 306, 306, 335, 335, 345, 345, 376, 376, 402, 402, 405, 405, 416, 416, 432, 432, 449, 449, 470, 470, 477, 477, 504, 504, 517, 517, 520, 520, 566, 566, 573, 573, 580, 580, 599, 599, 841, 841, 854, 854, 871, 871, 886, 886, 928, 928, 948, 948, 1009, 1009, 1079, 1079], "q = (0, 0, 1/2)": [62, 62, 76, 76, 92, 92, 98, 98, 100, 100, 110, 110, 121, 121, 131, 131, 133, 133, 146, 146, 161, 161, 179, 179, 185, 185, 202, 202, 213, 213, 221, 221, 226, 226, 252, 252, 264, 264, 279, 279, 282, 282, 300, 300, 309, 309, 320, 320, 367, 367, 371, 371, 382, 382, 411, 411, 429, 429, 437, 437, 441, 441, 468, 468, 490, 490, 501, 501, 515, 515, 531, 531, 554, 554, 572, 572, 579, 579, 594, 594, 839, 839, 863, 863, 881, 881, 895, 895, 946, 946, 949, 949, 1009, 1009, 1043, 1043], "q = (0, 1/2, 0)": [62, 62, 69, 69, 95, 95, 101, 101, 107, 107, 112, 112, 115, 115, 132, 132, 140, 140, 143, 143, 156, 156, 163, 163, 184, 184, 206, 206, 213, 213, 229, 229, 236, 236, 254, 254, 265, 265, 279, 279, 285, 285, 298, 298, 307, 307, 339, 339, 345, 345, 374, 374, 387, 387, 408, 408, 426, 426, 440, 440, 460, 460, 464, 464, 479, 479, 492, 492, 510, 510, 530, 530, 552, 552, 581, 581, 581, 581, 595, 595, 839, 839, 852, 852, 873, 873, 886, 886, 931, 931, 949, 949, 1011, 1011, 1079, 1079], "q = (1/2, 0, 1/2)": [74, 74, 81, 81, 83, 83, 93, 93, 100, 100, 105, 105, 118, 118, 126, 126, 138, 138, 145, 145, 161, 161, 175, 175, 190, 190, 204, 204, 216, 216, 221, 221, 230, 230, 247, 247, 255, 255, 281, 281, 284, 284, 298, 298, 305, 305, 327, 327, 359, 359, 379, 379, 391, 391, 409, 409, 423, 423, 433, 433, 440, 440, 473, 473, 495, 495, 500, 500, 516, 516, 525, 525, 556, 556, 570, 570, 572, 572, 601, 601, 846, 846, 858, 858, 883, 883, 898, 898, 930, 930, 953, 953, 1013, 1013, 1043, 1043], "q = (1/2, 1/2, 1/2)": [76, 76, 85, 85, 91, 91, 106, 106, 107, 107, 111, 111, 121, 121, 129, 129, 146, 146, 158, 158, 164, 164, 168, 168, 188, 188, 191, 191, 219, 219, 228, 228, 234, 234, 242, 242, 254, 254, 275, 275, 290, 290, 296, 296, 318, 318, 318, 318, 370, 370, 379, 379, 380, 380, 392, 392, 421, 421, 434, 434, 456, 456, 465, 465, 493, 493, 496, 496, 504, 504, 531, 531, 566, 566, 576, 576, 577, 577, 593, 593, 851, 851, 851, 851, 882, 882, 885, 885, 939, 939, 943, 943, 1012, 1012, 1063, 1063], "q = (0, 1/2, 1/2)": [77, 77, 80, 80, 86, 86, 92, 92, 111, 111, 113, 113, 117, 117, 126, 126, 154, 154, 155, 155, 169, 169, 176, 176, 179, 179, 194, 194, 214, 214, 230, 230, 232, 232, 243, 243, 271, 271, 283, 283, 287, 287, 296, 296, 308, 308, 320, 320, 362, 362, 374, 374, 388, 388, 389, 389, 425, 425, 428, 428, 455, 455, 462, 462, 495, 495, 496, 496, 510, 510, 531, 531, 565, 565, 574, 574, 581, 581, 587, 587, 841, 841, 861, 861, 881, 881, 885, 885, 931, 931, 946, 946, 1014, 1014, 1063, 1063]}, "dispersion_cm-1": {"(ζ, 0, 0)": {"ζ = 0": [0, 0, 0, 71, 73, 88, 89, 93, 96, 100, 100, 104, 114, 116, 118, 128, 134, "…", 983, 1004, 1017, 1048, 1049], "ζ = 1/4*": [21, 24, 48, 70, 76, 86, 88, 92, 92, 100, 103, 106, 112, 117, 118, "…", 981, 1005, 1018, 1047, 1049], "ζ = 1/2": [30, 36, 68, 68, 73, 86, 90, 92, 95, 96, 105, 106, 113, 116, 116, "…", 978, 1005, 1019, 1047, 1049]}, "(0, ζ, 0)": {"ζ = 0": [0, 0, 0, 71, 73, 88, 89, 93, 97, 100, 100, 104, 112, 116, 118, 128, 134, "…", 965, 1017, 1036, 1048, 1074], "ζ = 1/4*": [33, 41, 69, 75, 84, 93, 98, 98, 100, 102, 106, 107, 112, 114, 118, "…", 960, 1012, 1021, 1065, 1079], "ζ = 1/2": [62, 62, 69, 69, 95, 95, 101, 101, 107, 107, 112, 112, 115, 115, 132, 132, 140, 140, 143, 143, 156, 156, 163, 163, 184, 184, 206, 206, 213, 213, "…", 886, 886, 931, 931, 949, 949, 1011, 1011, 1079, 1079]}, "(0, 0, ζ)": {"ζ = 0": [0, 0, 0, 71, 73, 88, 89, 95, 96, 100, 100, 104, 112, 116, 118, 128, 134, "…", 972, 1004, 1017, 1039, 1048], "ζ = 1/4*": [34, 40, 67, 78, 87, 89, 92, 96, 101, 104, 105, 108, 111, 116, 118, "…", 964, 1005, 1015, 1039, 1046], "ζ = 1/2": [62, 62, 76, 76, 92, 92, 98, 98, 100, 100, 110, 110, 121, 121, 131, 131, 133, 133, 146, 146, 161, 161, 179, 179, 185, 185, 202, 202, 213, 213, "…", 895, 895, 946, 946, 949, 949, 1009, 1009, 1043, 1043]}}, "density_of_states": {"bin_width_cm-1": 100, "percent_of_modes": [8, 20, 17, 12, 13, 13, 0, 0, 8, 4, 4]}, "mean_frequency_cm-1": 407, "mean_frequency_by_element_cm-1": {"Er": 139, "Si": 596, "O": 476}, "debye_temperature_of_the_mean_frequency_K": 780, "widest_gap_cm-1": 229, "branch_groups": [{"branches": 80, "range_cm-1": [0, 603], "kinetic_energy_percent": {"O": 61, "Er": 30}}, {"branches": 12, "range_cm-1": [832, 996], "kinetic_energy_percent": {"O": 74, "Si": 25}}, {"branches": 4, "range_cm-1": [1002, 1080], "kinetic_energy_percent": {"O": 59, "Si": 41}}], "zero_point_energy_meV_per_atom": 75.6, "vibrational_free_energy_meV_per_atom": {"50 K": 75, "100 K": 74, "200 K": 65, "298 K": 48, "600 K": -35, "1000 K": -200}, "vibrational_entropy_J_per_K_mol_atoms": {"50 K": 1.4, "100 K": 5.0, "200 K": 12.6, "298 K": 19.0, "600 K": 33.4, "1000 K": 45.3}, "isochoric_heat_capacity_J_per_K_mol_atoms": {"50 K": 3.1, "100 K": 7.8, "200 K": 14.3, "298 K": 18.0, "600 K": 22.5, "1000 K": 24.0}, "isochoric_specific_heat_at_298_K_J_per_g_K": 0.325, "mean_on_site_force_constant_N_per_m": {"Er": 247, "Si": 743, "O": 272}, "rms_displacement_along_one_axis_at_298_K_Å": {"Er": 0.065, "Si": 0.061, "O": 0.081}, "rms_displacement_along_one_axis_at_0_K_Å": {"Er": 0.03, "Si": 0.039, "O": 0.055}, "rms_displacement_by_axis_at_298_K_Å": {"Er": {"a": 0.067, "b": 0.063, "c": 0.065}, "Si": {"a": 0.061, "b": 0.059, "c": 0.062}, "O": {"a": 0.083, "b": 0.078, "c": 0.082}}}, "ground_state": {"method": "r²SCAN", "program": "our DFT code", "energy_above_hull_meV_per_atom": 14, "magnetic_order_without_4f_moments": "none"}, "notes_on_the_results": {"notes": ["The zone's boundary is listed only where a wave doubles the cell. The softest mode there has 83% of its kinetic energy on Er and 14% on O. Er moves furthest.", "The remaining notes are on the crystal's structure and ground state.", "The crystal lies 14 meV per atom above another structure of this formula, one from the Materials Project in space group C2/c."]}, "run_times": {"this_property": ["Our DFT code, r²SCAN single point (32 atoms, 32 k-points): 70 s on 4 vCPUs (Intel Xeon).", "Our DFT code, r²SCAN single point, 216 runs: from 10 s (32 atoms, 32 k-points) to 94 s (64 atoms, 16 k-points) on 16 vCPUs, summing to 2.7 h.", "Our DFT code, r²SCAN DFPT permittivity and Born charges with their ground state (32 atoms, 24 k-points, 96-point k-mesh for the field's response in a reduced basis): 4.5 min on 16 vCPUs (Intel Xeon).", "phonopy, phonon spectrum and thermal properties from given force constants (32 atoms): 14 s on 4 vCPUs (AMD EPYC).", "phonopy, phonon density of states from given force constants (32 atoms): 5 s on 4 vCPUs (AMD EPYC).", "phonopy, phonon dispersion from given force constants (32 atoms): 2 s on 4 vCPUs (AMD EPYC).", "Together these used 44 vCPU-hours."]}}